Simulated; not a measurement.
{"formula": "Ni5Pt7", "space_group": "Pmmm", "property": "orbital make-up of the electronic states", "method": {"name": "r²SCAN, with Löwdin's projections of the states", "program": "our DFT code", "known_error": "In our tests on 61 crystals, our DFT code and VASP agreed within 0.05 eV on a centre and 1 point on a share nine times in ten, but another choice of orbitals often changes a share by 10 to 60% of itself, and typically moves a centre by 0.1 eV, or by 0.3 for an early metal's d and 0.7 for a metal's p."}, "notes": ["Our DFT code projects the states on free atoms' orbitals, made orthogonal by Löwdin's method, and our own script averages over energy, so counts and shares are approximate.", "A shell's centre is the mean energy of the middle 80% of its filled states, over all its element's atoms, and its marks are the means around their 10% and 90% points. Its count includes its share of the bonds, so a formally empty shell has one too.", "Energies are from the Fermi level, and states are counted down to −12 eV. A shell may have gaps between its marks, so its centre is a mean and needn't be a level. Weight in a distant band can pull a mark far out, and the centre too.", "Densities of states are of both spins, and are converged to about 5%, except beside narrow peaks and in dips. Those at the Fermi level are averaged over about 0.1 eV, so beside a steep edge they take in its tail.", "The rest of the states lies in shells that aren't named, such as most elements' outer s, or in no orbital, as between the atoms. Most metals' empty p shells aren't projected on, so their neighbours' counts and shares take in part of that weight.", "These states are calculated without spin–orbit coupling, which would split Pt 5d.", "The remaining notes are on the crystal's structure and ground state.", "r²SCAN can give a metal moments that are too large, or that the real one lacks, and can choose the wrong order."], "structure": {"cell": {"a": 2.713, "b": 7.573, "c": 8}, "sites": [["Ni", "1a", 0, 0, 0], ["Ni", "2p", 0.5, 0.2592, 0.5], ["Ni", "2r", 0, 0.5, 0.3511], ["Pt", "1e", 0, 0.5, 0], ["Pt", "2q", 0, 0, 0.3355], ["Pt", "4v", 0.5, 0.2555, 0.1761]], "relaxed_in": "r²SCAN", "starting_structure": "a calculated one from the Alexandria database"}, "values": {"filled_shells": {"Ni 3d": {"electrons_per_atom": 8.7, "centre_eV": -2.2, "lower_mark_eV": -4.2, "upper_mark_eV": -0.7}, "Pt 5d": {"electrons_per_atom": 9.0, "centre_eV": -3.72, "lower_mark_eV": -6.4, "upper_mark_eV": -0.9}}, "states_at_the_fermi_level_per_eV_per_atom": 1.0, "mean_states_per_eV_per_atom_in_ranges_from_the_fermi_level": {"−1.5 to 0 eV": 1.44, "−0.3 to 0 eV": 0.91, "0 to 0.3 eV": 1.01, "0 to 1.5 eV": 0.63}, "shares_at_the_fermi_level_percent": {"Pt 5d": 48, "Ni 3d": 44, "the rest": 8}, "states_at_the_fermi_level_per_eV_per_atom_of_its_element": {"Ni 3d": 1.06, "Pt 5d": 0.83}}, "ground_state": {"method": "r²SCAN", "program": "our DFT code", "energy_above_hull_meV_per_atom": 78, "magnetic_order": "ferromagnetic"}, "notes_on_the_results": {"notes": ["Within 1.5 eV of the Fermi level the density of states, per eV and atom and averaged over about 0.1 eV, is highest (2.25) at the lower end of that range. Within 1.5 eV of the Fermi level it is lowest (0.29) at the upper end of that range.", "The remaining notes are on the crystal's structure and ground state.", "Another structure of this formula, one from Alexandria in space group C2/m, lies 32 meV per atom below the crystal."]}, "run_times": {"this_property": ["Our DFT code, r²SCAN single point with density of states (12 atoms, 325 k-points, 1,728-point k-mesh for the density of states, spin-polarised): 2.5 min on 16 vCPUs (Intel Xeon)."]}}